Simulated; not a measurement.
{"formula": "Ba2AgNi3F12", "space_group": "C2/m", "property": "electric field gradients and quadrupole couplings", "method": {"name": "r²SCAN+U (U = 2.4 eV on Ni)", "program": "our DFT code", "known_error": "In our tests on 74 crystals, none a known magnet or with a U, 83 quadrupole couplings lay typically 10% from the measured ones, but small ones can be far off, and in four salts with nearly degenerate d orbitals Fe's Mössbauer splittings were mostly 1.6 to 3 times too large."}, "notes": ["The gradients are for atoms at rest. Vzz is the tensor's principal value of largest size. A coupling is the size of eQVzz/h, for the isotope's tabulated quadrupole moment Q (Stone, IAEA, INDC(NDS)-0833, 2021). A site's number counts its element's sites in the structure's order.", "The gradients are those of the magnetic state, whose order, uneven filling of the orbitals or slight distortion can give a site a gradient or an asymmetry that the structure's symmetry forbids. Where it makes a site's atoms differ, the largest is given. An NQR line leaves out the hyperfine field of that order, which would split it.", "The remaining notes are on the crystal's structure and ground state.", "r²SCAN+U can choose the wrong magnetic order, or give one to a crystal that really has none."], "caution": "Some of these results are doubtful; see the notes after them.", "values": {"sites": {"Ag": {"Vzz_1e21_V_per_m2": -9.62, "asymmetry": 0.59}, "Ba": {"Vzz_1e21_V_per_m2": 20.0, "asymmetry": 1.0, "isotope": "137Ba", "quadrupole_coupling_size_MHz": 114, "highest_NQR_line_MHz": 65.9}, "Ni1": {"Vzz_1e21_V_per_m2": -6.69, "asymmetry": 0.01, "isotope": "61Ni", "quadrupole_coupling_size_MHz": 26.2, "highest_NQR_line_MHz": 13.1}, "Ni2": {"Vzz_1e21_V_per_m2": 2.93, "asymmetry": 0.19, "isotope": "61Ni", "quadrupole_coupling_size_MHz": 11.5, "highest_NQR_line_MHz": 5.78}, "F1": {"Vzz_1e21_V_per_m2": 6.01, "asymmetry": 0.09}, "F2": {"Vzz_1e21_V_per_m2": -6.13, "asymmetry": 0.78}, "F3": {"Vzz_1e21_V_per_m2": 5.36, "asymmetry": 0.76}, "F4": {"Vzz_1e21_V_per_m2": 8.62, "asymmetry": 0.78}}}, "structure": {"cell": {"a": 11.837, "b": 7.143, "c": 7.249, "beta": 123.72}, "sites": [["Ag", "2a", 0, 0, 0], ["Ba", "4i", 0.3947, 0, 0.6452], ["Ni", "2c", 0, 0, 0.5], ["Ni", "4e", 0.25, 0.25, 0], ["F", "4i", 0.1577, 0, 0.4895], ["F", "4i", 0.325, 0, 0.0119], ["F", "8j", 0.0694, 0.2172, 0.7187], ["F", "8j", 0.16, 0.1962, 0.1663]], "relaxed_in": "r²SCAN+U (U = 2.4 eV on Ni)", "starting_structure": "a calculated one from the Alexandria database"}, "ground_state": {"method": "r²SCAN+U", "program": "our DFT code", "energy_above_hull_meV_per_atom": 79, "magnetic_order": "ferrimagnetic"}, "notes_on_the_results": {"notes": ["The gradient at Ni1 and Ni2 is less sure than the known error says. In our repeats of gradients over 0.3 × 10²¹ V/m² that passed our other checks, our DFT code's and VASP's sizes differed by over a quarter at 17 of 48 sites of Ni and 12 of 44 of Ir, against 4% of all others.", "Where the asymmetry is near 1, Vzz's sign and axis say little.", "The remaining notes are on the crystal's structure and ground state.", "The crystal's relaxation moved far from the starting structure.", "The crystal's relaxation began in space group R-3m with 18 atoms in the primitive cell, and didn't keep that symmetry.", "The crystal has moments on Ag, which has no U, and in our tests on such compounds the gap in r²SCAN+U was typically a third of HSE06's."]}, "run_times": {"this_property": ["Our DFT code, r²SCAN+U single point with electric field gradients (18 atoms, 144 k-points, spin-polarised): 42 s on 16 vCPUs (AMD EPYC)."]}}